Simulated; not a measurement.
{"formula": "RbPSe6", "space_group": "Pca2_1", "property": "the gap's shift by zero-point motion and by warming, and its slope", "method": {"name": "the gap with temperature, starting from the crystal as relaxed in r²SCAN+rVV10", "program": "ABINIT 10.8.3; the learned potential PET-OMAD; the learned potential PET-MAD; our DFT code; the learned potential PET-OMat", "settings": {"functional": "PBEsol"}, "run_in": "PBEsol", "in_general": "Second-order perturbation theory (Allen, Heine and Cardona, non-adiabatic) shifts the ground state's band edges by PBEsol's or r²SCAN's harmonic phonons, corrected for long polar waves. Thermal expansion comes from a learned potential, which relaxes the crystal itself, and its effect from the ground state's method. Anharmonicity, spin–orbit coupling and excitons are omitted. PBE's zero-point shifts mostly lie within 25% of measured ones (Miglio and others, 2020), and slopes are usually too gentle. A run that names no functional takes r²SCAN where the tool allows that for the crystal, and otherwise PBEsol. In our tests on 15 crystals, r²SCAN's zero-point shifts were 40% over measured ones at the median. PBEsol's shifts are ABINIT's or Quantum ESPRESSO 7.5's, with our own pseudopotentials. r²SCAN's are VASP's, from displaced supercells. Our scripts join the sums and work out α, the expansion, supercells' force constants and, outside ABINIT, the longest waves.", "caveats": ["Its expansion is a learned potential's. Such potentials' expansions are typically 10 to 20% off measurement, and they often err on which axis expands more."]}, "values": {"zero-point_shift_of_the_gap_in_meV": null, "shift_of_the_gap_at_300_K_from_the_static_crystal's_in_meV": null, "change_of_the_gap_with_temperature_near_300_K_in_meV/K": null, "change_of_the_gap_with_temperature_near_300_K_at_a_fixed_lattice_in_meV/K": -1.672, "zero-point_shift_of_the_gap_at_a_fixed_lattice_in_meV": -201, "shift_of_the_gap_at_300_K_at_a_fixed_lattice_in_meV": -595, "band_gap_at_300_K_in_eV": null, "Fröhlich_coupling_α_of_the_more_strongly_coupled_carrier": 4.4, "electronic_permittivity_in_PBEsol": 7.8, "static_permittivity_in_PBEsol": 14.3, "mean_energy_of_the_polar_phonons_in_PBEsol_in_meV": 12}, "structure": {"cell": {"a": 11.792, "b": 6.852, "c": 11.414}, "sites": [["Rb", "4a", 0.1317, 0.185, 0], ["P", "4a", 0.1659, 0.7714, 0.3091], ["Se", "4a", 0.0833, 0.6735, 0.1348], ["Se", "4a", 0.1051, 0.2559, 0.6889], ["Se", "4a", 0.1246, 0.0749, 0.3384], ["Se", "4a", 0.1297, 0.9327, 0.6098], ["Se", "4a", 0.1354, 0.5629, 0.4477], ["Se", "4a", 0.1456, 0.7352, 0.7798]], "relaxed_in": "r²SCAN+rVV10", "starting_structure": "a measured one from the Crystallography Open Database"}, "notes_on_the_results": {"notes": ["The gap with temperature, by the non-adiabatic theory of Allen, Heine and Cardona in ABINIT, with PBEsol's electrons and harmonic phonons in the ground state's own cell. Relaxed again in PBEsol, the atoms move by up to 0.10 Å. Between the ground state's band edges PBEsol has a gap of 1.81 eV.", "At a fixed lattice, zero-point motion moves the valence edge (at a point near k = (0.5, 0.09, 0.27)) by +71 meV and the conduction edge (at the zone-boundary point k = (0.5, 0, 0)) by −130, and so the gap by −201. At 300 K these are +209, −386 and −595 meV.", "For comparison, the long-range field of polar phonons alone would bind a hole by 37 meV (α = 3.1, with ⟨√m⟩² = 2.2 electron masses), and an electron by 49 meV (α = 4.4, with ⟨√m⟩² = 4.7 electron masses). That is Fröhlich's αħω, with ε∞ = 7.8, ε₀ = 14.3 and a mean polar phonon of 12 meV.", "The phonons' mean energy is 18 meV. The atoms' root mean square displacements along one axis at 0 and 300 K are, in pm: P 5.2 and 15.4; Se 5.3 and 17.6; Rb 6.5 and 22.1.", "The crystal distorts, or has imaginary modes at rest or under a slight strain, in the learned potential PET-OMAD, which relaxes the structure in place of DFT. The thermal expansion is by the quasi-harmonic approximation to first order, in the learned potential PET-MAD, on a structure that the potential relaxed and DFT didn't. Put on the ground state's own cell, it changes the volume by +0.41% at 0 K and +3.49% at 300 K, by which temperature it has changed a by +1.32%, b by +0.52% and c by +1.62%. In r²SCAN+rVV10 that moves the gap by 0 and +9 meV, with a slope of −0.007 meV/K near 300 K. Such potentials' expansions are typically 10 to 20% off measurement, and they often err on which axis expands more. A check by a second learned potential gave no usable result.", "At a fixed lattice, the gap changes by −1.672 meV/K near 300 K. With the expansion's 0 and +9 meV, its shifts at 0 and 300 K would be −201 and −586 meV, with a slope of −1.678 meV/K, but those totals count as no value.", "The phonons were calculated on one mesh, 2×2×2, and interpolated to 8×12×8, with ABINIT's correction for longer polar waves. Halving the finer mesh moves the shifts at 0 and 300 K by 7 and 10 meV, and the slope by 0.06 meV/K. Another valley lies close to the valence edge, and may shift differently. The sum's broadening, of 20 meV, makes the polar phonons' part of the slope a tenth or two too steep. The interpolation has the atoms' dipoles but not their quadrupoles, which overstates the piezoelectric coupling to sound, and can steepen the gap's fall by a few hundredths of a meV/K. Rb moves so far that anharmonicity, which is left out, probably matters at 300 K."]}, "run_times": {"this_calculation": ["The learned potential PET-OMAD, relaxation (32 atoms): 17 s on 16 vCPUs (AMD EPYC).", "The learned potential PET-MAD, relaxation, and quasi-harmonic phonons in supercells (32-atom unit cell): 4.9 min on 16 vCPUs (AMD EPYC).", "Our DFT code, r²SCAN+rVV10 single point, 4 runs (32 atoms, 54 k-points): 37 to 44 s each on 16 vCPUs (AMD EPYC), summing to 2.7 min.", "Our DFT code, r²SCAN+rVV10 single point with band energies, 6 runs (32 atoms, 12 k-points): from 18 s (bands at 6 k-points) to 40 s (bands at 22 k-points) on 16 vCPUs, summing to 3.0 min.", "Our DFT code, r²SCAN+rVV10 single point with band energies (32 atoms, 12 k-points, bands at 1 k-point): 35 s on 4 vCPUs (AMD EPYC).", "The learned potential PET-OMat, relaxation (32 atoms): 19 s on 16 vCPUs (AMD EPYC)."]}}